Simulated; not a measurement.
{"formula": "Sc5Mg4", "space_group": "I4/mmm", "property": "plasma frequency and Fermi velocity", "method": {"name": "r²SCAN", "program": "The DFT code and BoltzTraP2 26.3.1", "known_error": "In our tests on 28 metals, its plasma frequencies missed the measured ones by 13% in the median and were mostly too high, most of all in the magnets Fe and FeSn, at 1.7 and 2.6 times the measured."}, "notes": ["BoltzTraP2 interpolated the bands from 868 irreducible k-points. The sums over the Fermi surface are at 300 K, without spin–orbit coupling. The plasma frequency is Drude's, unscreened. All electrons are taken to have one mean free path λ, which isn't calculated. Correlations that make electrons heavier are left out.", "These are the figures of the magnetic order that is given, and can change much with that order.", "The remaining notes are on the crystal's structure and ground state.", "r²SCAN can give a metal moments that are too large, or that the real one lacks, and can choose the wrong order."], "caution": "The crystal's structure or ground state is in some doubt; see the notes after the results.", "values": {"plasma_frequency_eV": 2.22, "rms_fermi_velocity_1e5_m_per_s": 2.21, "resistivity_times_mean_free_path_1e-16_ohm_m2": 24.6, "lowest_plasma_frequency_eV": 2.16, "highest_plasma_frequency_eV": 2.33, "resistivity_times_mean_free_path_along_best_axis_1e-16_ohm_m2": 21.0, "resistivity_times_mean_free_path_along_worst_axis_1e-16_ohm_m2": 26.9}, "structure": {"cell": {"a": 9.601, "c": 4.67}, "sites": [["Sc", "2a", 0, 0, 0], ["Sc", "8h", 0.3352, 0.3352, 0], ["Mg", "8i", 0.3367, 0, 0]], "relaxed_in": "r²SCAN", "starting_structure": "a calculated one from the Alexandria database"}, "ground_state": {"method": "r²SCAN", "program": "dft", "energy_above_hull_meV_per_atom": 46, "magnetic_order": "antiferromagnetic", "kind_of_order_is_decided_in_this_method": false}, "notes_on_the_results": {"notes": ["The plasma frequency is 2.16 eV in the ab plane and 2.33 along c, with a root mean square of 2.22. On their own k-mesh, these sums have 0.92 states per eV and atom at the Fermi level.", "The resistivity times λ is 26.9 × 10⁻¹⁶ Ω m² in the ab plane and 21.0 along c, with a harmonic mean of 24.6.", "The remaining notes are on the crystal's structure and ground state.", "The magnetic order is undecided, since the lowest states are too close to rank with confidence."]}, "run_times": {"this_property": ["r²SCAN single point with band energies, 10 runs (18 atoms, 324 k-points, spin-polarised): from 33 s (bands at 30 k-points) to 97 s (bands at 320 k-points) on 16 vCPUs (AMD EPYC), summing to 12 min.", "BoltzTraP2, band interpolation and Boltzmann transport, 5 runs (18 atoms, 26 bands): from 3 s (30 irreducible k-points) to 12 s (868 irreducible k-points) on 4 vCPUs (AMD EPYC), summing to 28 s.", "Together these used 3.3 vCPU-hours."]}}